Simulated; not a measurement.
{"formula": "Rh2CrGa", "space_group": "I4/mmm", "property": "relaxed structure and formation energy", "method": {"name": "r²SCAN", "program": "dft", "known_error": "On magnetic metals in our tests, it missed measured formation enthalpies by 0.08 eV per atom and volumes by 2% on average. Its competing phases and elements may have used any of our builds. Put on one zero, their energies agreed within 0.13 meV per atom in nine of ten, but about one magnetic run in fifty ended in another state."}, "notes": ["A learned potential took the relaxation's first steps, and DFT finished it. No distortion of lower symmetry was looked for, except any that an order of spins or orbitals brings, so the crystal may be unstable against one.", "The hull is built from a list of measured and predicted phases of these elements, in the same method. Most of those were relaxed by a learned potential and then loosely by DFT, which in a few left the potential's cell as it was.", "In our tests the cohesive energies of 22 transition metals missed by 0.4 eV per atom on average, and a compound carries its elements' errors in proportion.", "The states at the Fermi level are averaged over about 0.1 eV.", "r²SCAN puts the magnetic metals Cr, Fe and Co too low in energy beside many of their compounds, so one that has been made can seem unstable, most of all where that element is among its competing phases. In our tests, the formation energies of CoSb, Co₂P, Zr₂Co, HfCo₂, FeGe, FeSi and Cr₃Si lay about 0.1 to 0.2 eV per atom above measured ones, but those of Pt's alloys with Cr or Fe (CrPt₃, FePt, FePt₃ and Fe₃Pt) lay about as far below.", "r²SCAN can give a metal moments that are too large, or that the real one lacks, and can choose the wrong order."], "values": {"formation_energy_eV_per_atom": -0.495, "energy_above_hull_meV_per_atom": 0, "cohesive_energy_eV_per_atom": 4.8, "band_gap_eV": 0.0, "states_at_fermi_level_per_eV_per_atom": 0.42, "unenhanced_sommerfeld_coefficient_mJ_per_K2_per_mol_of_atoms": 0.99, "density_g_per_cm3": 10.02, "volume_Å3_per_atom": 13.57, "magnetic_order": "antiferromagnetic", "kind_of_order_is_decided_in_this_method": true, "net_moment_μB_per_formula_unit": 0.0, "dimensions_of_bonding": 3, "is_polar": false, "nearest_neighbours_Å": {"Rh–Cr": 2.61, "Rh–Ga": 2.61}, "neighbours": {"Rh": "4 Cr at 2.61 Å, 4 Ga at 2.61 Å and 4 Rh at 2.88 Å", "Cr": "8 Rh at 2.61 Å and 4 Ga at 2.88 Å", "Ga": "8 Rh at 2.61 Å and 4 Cr at 2.88 Å"}, "lowest_mixture_of_other_formulas": [{"formula": "CrRh3Ga2", "space_group": "P-3m1", "share_of_atoms": 0.75, "formation_energy_eV_per_atom": -0.589, "structure_is_by_analogy": true}, {"formula": "CrRh", "space_group": "P4/mmm", "share_of_atoms": 0.25, "formation_energy_eV_per_atom": -0.15, "structure_is_by_analogy": true}], "energy_above_that_mixture_meV_per_atom": -17}, "structure": {"cell": {"a": 4.076, "c": 6.538}, "sites": [["Rh", "4d", 0, 0.5, 0.25], ["Cr", "2a", 0, 0, 0], ["Ga", "2b", 0, 0, 0.5]], "relaxed_in": "r²SCAN", "before_relaxation": {"source": "a calculated one from the Open Quantum Materials Database", "space_group": "I4/mmm", "cell": {"a": 4.013, "c": 6.845}, "sites": [["Rh", "4d", 0, 0.5, 0.25], ["Cr", "2a", 0, 0, 0], ["Ga", "2b", 0, 0, 0.5]]}}, "notes_on_the_results": {"notes": ["The formation energy is relative to fcc Rh, antiferromagnetic bcc Cr and α-Ga.", "Another structure of this formula, one from the Materials Project in space group Fm-3m, lies 4 meV per atom above the crystal, which counts as a tie, and has nearly the same volume."]}, "run_times": {"relaxation_and_ground_state": ["The learned potential PET-OMat, first guess at the structure, which DFT may not use (4 atoms): 8 s on 4 vCPUs (Intel Xeon).", "r²SCAN single point, 9 runs: from 6 s (4 atoms, 200 k-points, spin-polarised) to 27 s (16 atoms, 200 k-points, spin-polarised, light settings) on 4 vCPUs (AMD EPYC), summing to 2.0 min.", "r²SCAN single point, 5 runs (spin-polarised): from 6 s (8 atoms, 500 k-points, light settings) to 33 s (16 atoms, 1,152 k-points) on 16 vCPUs (AMD EPYC), summing to 90 s.", "r²SCAN relaxation (4 atoms, 800 k-points, spin-polarised, 5 steps): 18 s on 4 vCPUs (AMD EPYC).", "r²SCAN relaxation, 4 runs (spin-polarised): from 11 s (8 atoms, 375 k-points, 5 steps) to 78 s (16 atoms, 1,152 k-points, 5 steps) on 16 vCPUs (AMD EPYC), summing to 2.0 min.", "r²SCAN single point with band energies (8 atoms, 2,304 k-points, bands at 548 k-points, spin-polarised): 41 s on 16 vCPUs (AMD EPYC).", "Together these used 77 vCPU-minutes."]}}